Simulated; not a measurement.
{"formula": "BaGe4O9", "space_group": "P321", "property": "band gap under pressure", "method": {"name": "r²SCAN, from cells of slightly less and more volume with the shape and atoms relaxed, at 0 K", "program": "dft", "known_error": "In our tests of r²SCAN on nine mostly stiff crystals without moments, the gap's dE/d ln V was on average 1.0 eV from the measured one and its dE/dP 7 meV per GPa, though a soft crystal's error per GPa can be many times that."}, "notes": ["The remaining notes are on the crystal's structure and ground state.", "The gap in r²SCAN is typically 20 to 30% too narrow, by our tests."], "values": {"gap_slope_with_pressure_meV_per_GPa": 64.1, "gap_slope_with_log_volume_eV": -6.34, "least_direct_gap_slope_with_log_volume_eV": -6.34, "hydrostatic_bulk_modulus_GPa": 98.9}, "structure": {"cell": {"a": 11.649, "c": 4.755}, "sites": [["Ba", "3e", 0.332, 0, 0], ["Ge", "1a", 0, 0, 0], ["Ge", "2d", "1/3", "2/3", 0.1011], ["Ge", "3f", 0.821, 0, 0.5], ["Ge", "6g", 0.1498, 0.6625, 0.5916], ["O", "3f", 0.5179, 0, 0.5], ["O", "6g", 0.0636, 0.1519, 0.2352], ["O", "6g", 0.1115, 0.7868, 0.6916], ["O", "6g", 0.182, 0.5885, 0.8753], ["O", "6g", 0.2501, 0.5137, 0.3256]], "relaxed_in": "r²SCAN", "starting_structure": "a calculated one from the Materials Project"}, "ground_state": {"method": "r²SCAN", "program": "dft", "energy_above_hull_meV_per_atom": 0, "band_gap_eV": 4.04, "magnetic_order": "none"}, "notes_on_the_results": {"notes": ["With 2% less and more volume (steps of 0.02 in ln V), and the shape and atoms relaxed, the pressure changes by +2.06 and −1.90 GPa, which is a bulk modulus of 98.9 GPa. Each 1% of volume changes a by 0.36% and c by 0.28%.", "The r²SCAN gap changes by +124 meV when squeezed and by −129 meV when stretched, so dE/d ln V is −6.34 eV and dE/dP is 64.1 meV per GPa.", "The gap stays direct, so the least direct gap has nearly the same slope.", "The remaining notes are on the crystal's structure and ground state.", "The crystal's relaxation began in space group P3 with 42 atoms in the primitive cell, and ended within 0.03 Å of the higher symmetry of space group P321."]}, "run_times": {"this_property": ["r²SCAN relaxation in a fixed cell, 5 runs (42 atoms, 81 k-points): from 28 s (1 step) to 1.7 min (3 steps) on 16 vCPUs, summing to 5.2 min.", "r²SCAN single point with band energies, 3 runs (42 atoms, 20 k-points, bands at 33 k-points): 25 to 32 s each on 16 vCPUs (AMD EPYC), summing to 85 s.", "Together these used 1.8 vCPU-hours."]}}